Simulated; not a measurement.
{"formula": "CuPtSbSe3", "space_group": "P2_12_12_1", "property": "relaxed structure and formation energy", "method": {"name": "r²SCAN", "program": "our DFT code", "known_error": "On compounds other than oxides and halides in our tests, it missed measured formation enthalpies by 0.06 eV per atom and volumes by 1.6% on average. Its competing phases and elements may have used any of our builds. Put on one zero, their energies agreed within 0.13 meV per atom in nine of ten, but about one magnetic run in fifty ended in another state."}, "notes": ["A learned potential took the relaxation's first steps, and DFT finished it. No distortion of lower symmetry was looked for, except any that an order of spins or orbitals brings, so the crystal may be unstable against one.", "The values with spin–orbit coupling rest on a further run, with no atom moved. All the others leave it out. In our tests on six compounds, our DFT code and VASP differed by 0.01 eV per atom on average in the coupling's effect on the formation energy.", "The hull is built from a list of measured and predicted phases of these elements, in the same method. Most of those were relaxed by a learned potential and then loosely by DFT, which in a few left the potential's cell as it was.", "In our tests the cohesive energies of 22 transition metals missed by 0.4 eV per atom on average, and a compound carries its elements' errors in proportion.", "A label such as Se1 counts that element's sites, in the structure's order.", "The formation energy is relative to fcc Cu, fcc Pt, rhombohedral Sb and trigonal Se.", "Our list of phases has no other structure of this formula, so none was compared.", "r²SCAN puts Cu's and Ag's filled d levels too high, so such a compound's gap is typically 0.6 to 1.1 eV too narrow, and can close."], "caution": "Some of these results are doubtful; see the notes after them.", "values": {"formation_energy_eV_per_atom": -0.338, "energy_above_hull_meV_per_atom": 20, "cohesive_energy_eV_per_atom": 3.62, "band_gap_eV": 0.55, "gap_is_direct": false, "least_direct_gap_eV": 0.58, "density_g_per_cm3": 7.64, "volume_Å3_per_atom": 22.37, "magnetic_order": "none", "formation_energy_with_spin_orbit_eV_per_atom": -0.324, "band_gap_with_spin_orbit_eV": 0.51, "least_direct_gap_with_spin_orbit_eV": 0.51, "dimensions_of_bonding": 3, "is_polar": false, "nearest_neighbours_Å": {"Cu–Se": 2.37, "Pt–Se": 2.44, "Sb–Se": 2.69}, "neighbours": {"Cu": "4 Se (2 at 2.37, 1 at 2.38 and 1 at 2.40 Å) [CuSe₄, with angles of 98 to 118°]", "Pt": "4 Se at 2.44 to 2.50 Å and 2 Sb at 3.06 and 3.39 Å [PtSe₄ square]", "Sb": "4 Se at 2.69 to 3.08 Å and 2 Pt at 3.06 and 3.39 Å [SbSe₄, all to one side, with angles of 76 to 154°]", "Se1": "1 Cu at 2.37 Å, 1 Pt at 2.50 Å and 2 Sb at 2.69 and 3.08 Å", "Se2": "2 Cu at 2.37 and 2.38 Å, 1 Pt at 2.47 Å and 1 Sb at 2.80 Å", "Se3": "1 Cu at 2.40 Å, 2 Pt at 2.44 and 2.46 Å and 1 Sb at 2.73 Å"}, "shortest_distances_of_other_pairs_Å": {"Cu–Cu": 3.66, "Cu–Sb": 3.77, "Cu–Pt": 3.98, "Pt–Pt": 4.0}, "lowest_mixture_of_other_formulas": [{"formula": "Cu3SbSe4", "space_group": "I-42m", "share_of_atoms": 0.444, "formation_energy_eV_per_atom": -0.232, "structure_is_from": "the Materials Project"}, {"formula": "PtSe2", "space_group": "P-3m1", "share_of_atoms": 0.367, "formation_energy_eV_per_atom": -0.458, "structure_is_from": "the Materials Project"}, {"formula": "PtSb2", "space_group": "Pa-3", "share_of_atoms": 0.133, "formation_energy_eV_per_atom": -0.53, "structure_is_from": "the Materials Project"}, {"formula": "Sb2Se3", "space_group": "Pnma", "share_of_atoms": 0.056, "formation_energy_eV_per_atom": -0.287, "structure_is_from": "the Materials Project"}], "energy_above_that_mixture_meV_per_atom": 20}, "structure": {"cell": {"a": 5.078, "b": 7.986, "c": 13.235}, "sites": [["Cu", "4a", 0.033, 0.1142, 0.4435], ["Pt", "4a", 0.0165, 0.6403, 0.7471], ["Sb", "4a", 0.0917, 0.1287, 0.1406], ["Se", "4a", 0.2369, 0.1392, 0.9146], ["Se", "4a", 0.2447, 0.6295, 0.9119], ["Se", "4a", 0.2523, 0.6165, 0.2013]], "relaxed_in": "r²SCAN", "before_relaxation": {"source": "a calculated one from the Open Quantum Materials Database", "space_group": "P2_12_12_1", "cell": {"a": 5.078, "b": 8.041, "c": 13.291}, "sites": [["Cu", "4a", 0.0373, 0.1115, 0.4452], ["Pt", "4a", 0.0148, 0.6416, 0.7469], ["Sb", "4a", 0.1058, 0.1262, 0.1416], ["Se", "4a", 0.2391, 0.1439, 0.915], ["Se", "4a", 0.2465, 0.6301, 0.9113], ["Se", "4a", 0.2492, 0.615, 0.2012]]}}, "notes_on_the_results": {"notes": ["With a gap as narrow as this crystal's, r²SCAN can put the wrong valley lowest, as it does in Ge.", "Through its 4 Se, Cu shares corners with 2 Cu (Cu–Se–Cu 101°), 5 Pt and 5 Sb. Through its 4 Se, Pt shares edges with 2 Sb, and corners with 5 Cu, 2 Pt (Pt–Se–Pt 109°) and 1 Sb. Through its 4 Se, Sb shares edges with 2 Pt, and corners with 5 Cu, 1 Pt and 2 Sb (Sb–Se–Sb 116°).", "No moments survive from a start with parallel spins.", "The band gap is indirect, from Γ to a point near k = (0.31, 0, 0). The least direct gap lies at a point near k = (0.29, 0, 0). Here k is in the reciprocal axes of the conventional cell.", "Spin–orbit coupling changes the gap by at most a third, and on average narrows the direct gaps by under a third of the least one, so the bands are taken not to be inverted by it. Its band edges weren't searched for again with spin–orbit coupling, so its gap with that may be too wide."]}, "run_times": {"relaxation_and_ground_state": ["The learned potential PET-MAD, first guess at the structure, which DFT may not use (24 atoms): 14 s on 4 vCPUs (Intel Xeon).", "Our DFT code, r²SCAN single point, 2 runs (24 atoms, 24 k-points): 47 s (spin-polarised) and 78 s on 4 vCPUs (Intel Xeon).", "Our DFT code, r²SCAN single point, 2 runs (24 atoms): 22 s (80 k-points) and 25 s (96 k-points) on 16 vCPUs (AMD EPYC).", "Our DFT code, r²SCAN relaxation (24 atoms, 36 k-points, 8 steps): 34 s on 16 vCPUs (AMD EPYC).", "Our DFT code, r²SCAN single point with band energies, 4 runs (24 atoms, 48 k-points): from 12 s (bands at 7 k-points) to 52 s (bands at 79 k-points) on 16 vCPUs (AMD EPYC), summing to 2.1 min.", "Our DFT code, r²SCAN+SOC single point with band energies (24 atoms, 24 k-points, bands at 15 k-points): 52 s on 16 vCPUs (AMD EPYC).", "Together these used 78 vCPU-minutes."]}}